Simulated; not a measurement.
{"conductor": "Ta2N (anti-CdI2 type)", "space_group": "P-3m1 (164)", "shape": "a free-standing (10-10) film with both faces ending in Ta that, as cut, lies 0.89 Å above the next layer, of Ta", "atoms_in_the_bare_cut's_repeat": "Ta4N", "nominal_thickness_nm_at_r²SCAN's_lattice": 0.44, "series": ["The (10-10) films of Ta2N (anti-CdI2 type) with both faces ending in Ta that, as cut, lies 0.89 Å above the next layer, of Ta"], "about": "The ballistic conductance counts the channels that are open along the current, with the atoms at rest. It's the most that this perfect periodic structure could pass, with ideal contacts, and isn't a resistivity: a real line conducts far less once it's longer than a mean free path, and roughness can scatter its surface's states most.", "method": "Plane-wave PAW DFT in VASP, in r²SCAN, PBEsol, RPBE and PBEsol+SOC, at 450 eV, with the datasets N and Ta_pv, about 15 Å of vacuum and no dipole correction. The structure is r²SCAN's, and in PBEsol and RPBE it's scaled evenly to that method's own bulk volume, without being relaxed again. PBEsol+SOC adds spin–orbit coupling to PBEsol's converged potential, without further self-consistency. The self-consistent run, which gives the work function, has a Gaussian smearing of 0.06 eV, and k-points that span 60 Å or more. In its fixed potential we took the bands and their slopes at 1198 k-points in r²SCAN, on a mesh that is 3 times as fine near the Fermi level. Our own script then continued each level linearly across its cell of that mesh, found the chemical potential at 300 K, and averaged the number of open channels over the electrons' energies. The bulk's values are calculated likewise, along the same direction. The nominal thickness is that of a layer that holds the conductor's atoms at the bulk's mean volume for an atom. The excess energy is at 0 K, over as much of the bulk crystal as its atoms make, with the rest as Ta metal. That is a lower bound, as the conductor may form a richer compound before it can stand beside that element. 1 fΩ m² is 10⁻¹⁵ Ω m², and one quantum is 77.5 µS.", "structure_found_by": "It's a flat cut through the crystal. It keeps r²SCAN's bulk lattice along its plane, in the shortest repeat. PBEsol relaxed all its atoms, both as cut and from a shaken start with no symmetry. The shaken one ended no lower, to within 4 meV, so r²SCAN then relaxed the other. Longer repeats and other packings weren't searched, so it needn't be the lowest form, and a real film might reconstruct or break up. r²SCAN's relaxation has 0.1 eV of smearing, and k-points that span 40 Å or more. With those it also tried a start with parallel moments and one with mixed signs. No moment of 0.1 μB stayed that lowers the cell by 3 meV, so the final runs start with no spin.", "tests": "Our sums gave free electrons' exact conductance within 1% in one, two and three dimensions, but they can miscount at a node or a small gap, usually upwards, unless the mesh there is very fine. Several metals' bulk conductances are within about 1% of those that a second code, our DFT code, gave by another method, and CoSi's and CuAl2's within 3%. A finer mesh moved most tested bulks' by at most about 1%. In seven films, of Cu, Ru, Mo, NiAl, MoP, CoSi and NbAs, a cutoff of 600 eV, 5 Å more vacuum, denser k-points or a finer mesh for the bands moved r²SCAN's conductance by at most 1.1%, its excess energy by 0.4% and its work function by 0.03 eV (0.7%). ", "lab_check": "The conductance hasn't been checked against measurements. The work functions missed our check, on 24 clean faces of ten elements, in films of 1.5 nm or more, against Derry, Kern and Worth's recommended values (as arXiv:1902.07811 quotes them). On average r²SCAN's were 0.28 eV (5.9%) off, PBEsol's 0.20 eV (4.2%) and RPBE's 0.41 eV (8.7%), mostly too low, where our mark was 5%. Their changes between faces were 38 to 43% off, against a mark of 35%, though about 89% had the right sign.", "results": {"r²SCAN": {"ballistic_conductance_along": {"[1-210]": {"in_quanta_of_2e2_over_h_per_nm_of_width": 6.61, "per_area_of_the_cross_section_per_fOhm_m2": 1.15, "the_bulk's_per_fOhm_m2": 0.703, "over_the_bulk's": 1.64, "quanta_with_the_chemical_potential_shifted_by_eV": {"-0.2": 8.36, "-0.1": 7.64, "+0.1": 6.08, "+0.2": 5.07}, "conductivity_over_the_bulk's_if_all_states_had_one_lifetime": 1.16}, "[0001]": {"in_quanta_of_2e2_over_h_per_nm_of_width": 5.21, "per_area_of_the_cross_section_per_fOhm_m2": 0.909, "the_bulk's_per_fOhm_m2": 0.924, "over_the_bulk's": 0.984, "quanta_with_the_chemical_potential_shifted_by_eV": {"-0.2": 4.91, "-0.1": 5.15, "+0.1": 5.6, "+0.2": 4.93}, "conductivity_over_the_bulk's_if_all_states_had_one_lifetime": 0.392}}, "density_of_states_at_the_chemical_potential_per_eV_and_atom_of_the_conductor": 0.881, "the_bulk's_density_of_states": 0.38, "work_function_eV": 4.57, "excess_energy_eV_per_atom": 1.058, "excess_energy_per_nominal_surface_J_m2": 2.82}, "PBEsol": {"lengths_scaled_by": 0.9957, "ballistic_conductance_along": {"[1-210]": {"in_quanta_of_2e2_over_h_per_nm_of_width": 7.61, "per_area_of_the_cross_section_per_fOhm_m2": 1.33, "the_bulk's_per_fOhm_m2": 0.692, "over_the_bulk's": 1.93, "quanta_with_the_chemical_potential_shifted_by_eV": {"-0.2": 9.05, "-0.1": 8.46, "+0.1": 6.48, "+0.2": 5.95}, "conductivity_over_the_bulk's_if_all_states_had_one_lifetime": 1.27}, "[0001]": {"in_quanta_of_2e2_over_h_per_nm_of_width": 5.8, "per_area_of_the_cross_section_per_fOhm_m2": 1.02, "the_bulk's_per_fOhm_m2": 0.911, "over_the_bulk's": 1.12, "quanta_with_the_chemical_potential_shifted_by_eV": {"-0.2": 5.68, "-0.1": 5.4, "+0.1": 5.86, "+0.2": 5.07}, "conductivity_over_the_bulk's_if_all_states_had_one_lifetime": 0.385}}, "density_of_states_at_the_chemical_potential_per_eV_and_atom_of_the_conductor": 1.15, "the_bulk's_density_of_states": 0.377, "work_function_eV": 4.58, "excess_energy_eV_per_atom": 1.099, "excess_energy_per_nominal_surface_J_m2": 2.95}, "RPBE": {"lengths_scaled_by": 1.009, "ballistic_conductance_along": {"[1-210]": {"in_quanta_of_2e2_over_h_per_nm_of_width": 6.89, "per_area_of_the_cross_section_per_fOhm_m2": 1.19, "the_bulk's_per_fOhm_m2": 0.679, "over_the_bulk's": 1.75, "quanta_with_the_chemical_potential_shifted_by_eV": {"-0.2": 8.58, "-0.1": 7.95, "+0.1": 6.17, "+0.2": 5.31}, "conductivity_over_the_bulk's_if_all_states_had_one_lifetime": 1.19}, "[0001]": {"in_quanta_of_2e2_over_h_per_nm_of_width": 5.42, "per_area_of_the_cross_section_per_fOhm_m2": 0.938, "the_bulk's_per_fOhm_m2": 0.893, "over_the_bulk's": 1.05, "quanta_with_the_chemical_potential_shifted_by_eV": {"-0.2": 5.24, "-0.1": 5.26, "+0.1": 5.76, "+0.2": 4.76}, "conductivity_over_the_bulk's_if_all_states_had_one_lifetime": 0.396}}, "density_of_states_at_the_chemical_potential_per_eV_and_atom_of_the_conductor": 1.05, "the_bulk's_density_of_states": 0.4, "work_function_eV": 4.36, "excess_energy_eV_per_atom": 0.959, "excess_energy_per_nominal_surface_J_m2": 2.51}, "PBEsol+SOC": {"lengths_scaled_by": 0.9957, "ballistic_conductance_along": {"[1-210]": {"in_quanta_of_2e2_over_h_per_nm_of_width": 7.27, "per_area_of_the_cross_section_per_fOhm_m2": 1.27, "the_bulk's_per_fOhm_m2": 0.655, "over_the_bulk's": 1.94, "quanta_with_the_chemical_potential_shifted_by_eV": {"-0.2": 8.88, "-0.1": 8.38, "+0.1": 5.32, "+0.2": 4.99}, "conductivity_over_the_bulk's_if_all_states_had_one_lifetime": 1.12}, "[0001]": {"in_quanta_of_2e2_over_h_per_nm_of_width": 5.09, "per_area_of_the_cross_section_per_fOhm_m2": 0.893, "the_bulk's_per_fOhm_m2": 0.859, "over_the_bulk's": 1.04, "quanta_with_the_chemical_potential_shifted_by_eV": {"-0.2": 5.25, "-0.1": 4.98, "+0.1": 4.63, "+0.2": 4.37}, "conductivity_over_the_bulk's_if_all_states_had_one_lifetime": 0.317}}, "density_of_states_at_the_chemical_potential_per_eV_and_atom_of_the_conductor": 1.36, "the_bulk's_density_of_states": 0.367}}, "agreement_on_the_conductance_per_area": {"[1-210]": {"range_across_methods_as_percent_of_their_mean": 15, "it_is": "above the bulk's in every method"}, "[0001]": {"range_across_methods_as_percent_of_their_mean": 13, "it_is": "within 3% of the bulk's in at least one method"}}, "inside_the_film": {"about": "In r²SCAN. The shares of the conductance along [1-210] weigh each state by its projections on the atoms' spheres, which favour d orbitals.", "layers": 5, "spacings_of_the_top_layers_in_the_bulk_and_here_A": [[0.888, 0.588], [0.888, 0.953], [0.888, 0.953]], "percent_of_the_conductance_by_layer_from_the_top": [["Ta", 25.3], ["Ta", 23.3], ["N", 2.8], ["Ta", 23.3], ["Ta", 25.3]]}, "structure_in_r²SCAN": {"repeat_A": [[3.0754, 0.0, 0.0], [0.0, 4.8955, 0.0]], "currents'_directions": {"[1-210]": [1.0, 0.0, 0.0], "[0001]": [0.0, 1.0, 0.0]}, "atoms_A": [["Ta", 0.0, 6.307, 7.759], ["Ta", 1.538, 3.73, 8.347], ["N", 0.0, 4.896, 9.3], ["Ta", 1.538, 6.062, 10.253], ["Ta", 0.0, 3.484, 10.841]]}, "run_times": ["r²SCAN relaxation of a bulk crystal, in VASP, 4 runs (1 to 3 atoms): 11 to 266 s each on 16 vCPUs (AMD EPYC, Intel Xeon).", "r²SCAN bands of a bulk crystal, in VASP (3 atoms): 279 s on 32 vCPUs (Intel Xeon).", "PBEsol relaxation of a bulk crystal, in VASP, 4 runs (1 to 3 atoms): 5 to 103 s each on 16 vCPUs (AMD EPYC, Intel Xeon).", "PBEsol bands of a bulk crystal, in VASP (3 atoms): 78 s on 32 vCPUs (AMD EPYC).", "RPBE relaxation of a bulk crystal, in VASP, 4 runs (1 to 3 atoms): 8 to 81 s each on 16 vCPUs (AMD EPYC).", "RPBE bands of a bulk crystal, in VASP (3 atoms): 139 s on 32 vCPUs (AMD EPYC).", "PBEsol bands with spin–orbit coupling of a bulk crystal, in VASP (3 atoms): 361 s on 32 vCPUs (Intel Xeon).", "PBEsol relaxation of a film, in VASP, 2 runs (5 atoms): 200 to 361 s each on 16 vCPUs (Intel Xeon).", "r²SCAN relaxation of a film, in VASP (5 atoms): 448 s on 16 vCPUs (AMD EPYC).", "r²SCAN single point of a film, in VASP, 2 runs (5 atoms): 482 to 786 s each on 16 vCPUs (AMD EPYC, Intel Xeon).", "r²SCAN bands of a film, in VASP (5 atoms): 5,040 s on 16 vCPUs (AMD EPYC).", "r²SCAN single point of a bulk crystal, in VASP, 2 runs (1 to 3 atoms): 65 to 637 s each on 16 vCPUs (AMD EPYC, Intel Xeon).", "PBEsol bands of a film, in VASP (5 atoms): 664 s on 16 vCPUs (AMD EPYC).", "PBEsol single point of a bulk crystal, in VASP, 2 runs (1 to 3 atoms): 13 to 134 s each on 16 vCPUs (AMD EPYC).", "RPBE bands of a film, in VASP (5 atoms): 2,110 s on 16 vCPUs (AMD EPYC).", "RPBE single point of a bulk crystal, in VASP, 2 runs (1 to 3 atoms): 8 to 131 s each on 16 vCPUs (AMD EPYC).", "PBEsol bands with spin–orbit coupling of a film, in VASP (5 atoms): 6,054 s on 16 vCPUs (AMD EPYC)."]}